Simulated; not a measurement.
{"formula": "BaGeSe2", "space_group": "Pmc2_1", "property": "orbital make-up of the electronic states", "method": {"name": "r²SCAN+rVV10, with Löwdin's projections of the states", "program": "our DFT code", "known_error": "In our tests on 61 crystals, our DFT code and VASP agreed within 0.05 eV on a centre and 1 point on a share nine times in ten, but another choice of orbitals often changes a share by 10 to 60% of itself, and typically moves a centre by 0.1 eV, or by 0.3 for an early metal's d and 0.7 for a metal's p."}, "notes": ["Our DFT code projects the states on free atoms' orbitals, made orthogonal by Löwdin's method, and our own script averages over energy, so counts and shares are approximate.", "A shell's centre is the mean energy of the middle 80% of its filled states, over all its element's atoms, and its marks are the means around their 10% and 90% points. Its count includes its share of the bonds, so a formally empty shell has one too.", "Energies are from the valence-band top, and states are counted down to −17 eV. A shell may have gaps between its marks, so its centre is a mean and needn't be a level. Weight in a distant band can pull a mark far out, and the centre too.", "The shares of the highest filled and the lowest empty state are means over any states that are degenerate with them. Those within 0.3 eV can differ, since a flatter band nearby can outweigh that state.", "The rest of the states lies in shells that aren't named, such as most elements' outer s, or in no orbital, as between the atoms. Most metals' empty p shells aren't projected on, so their neighbours' counts and shares take in part of that weight.", "The empty d shell of Ba is projected on for the shares, and not for the counts.", "The d shell of Ba is wide enough to take in part of the neighbours' states, so its weight in the filled states can be too high.", "These states are calculated without spin–orbit coupling, which would split Ba 5p and Se 4p."], "caution": "The crystal's structure or ground state is in some doubt; see the notes after the results.", "values": {"filled_shells": {"Ba 5p": {"electrons_per_atom": 6.0, "centre_eV": -12.31, "lower_mark_eV": -13.2, "upper_mark_eV": -11.4}, "Ge 4s": {"electrons_per_atom": 1.7, "centre_eV": -6.99, "lower_mark_eV": -11.7, "upper_mark_eV": -1.1}, "Ge 4p": {"electrons_per_atom": 2.2, "centre_eV": null, "lower_mark_eV": null, "upper_mark_eV": -0.6}, "Se 4p": {"electrons_per_atom": 4.9, "centre_eV": -1.93, "lower_mark_eV": -4.6, "upper_mark_eV": -0.6}}, "shares_within_0.3_eV_of_the_valence_band_top_percent": {"Se 4p": 64, "Ge 4p": 14, "Ge 4s": 14, "Ba 5d": 6, "the rest": 3}, "shares_within_0.3_eV_of_the_conduction_band_bottom_percent": {"Ge 4p": 67, "Ba 5d": 8, "Se 4p": 8, "Ge 4s": 2, "the rest": 14}, "shares_of_the_highest_filled_state_percent": {"Se 4p": 64, "Ge 4s": 19, "Ge 4p": 10, "Ba 5d": 4, "the rest": 3}, "shares_of_the_lowest_empty_state_percent": {"Ge 4p": 70, "Ba 5d": 8, "Se 4p": 6, "the rest": 15}}, "structure": {"cell": {"a": 4.284, "b": 4.554, "c": 11.793}, "sites": [["Ba", "2a", 0, 0.2101, 0], ["Ge", "2b", 0.5, 0.3822, 0.2296], ["Se", "2a", 0, 0.277, 0.716], ["Se", "2b", 0.5, 0.2936, 0.43]], "relaxed_in": "r²SCAN+rVV10", "starting_structure": "a calculated one from the Open Quantum Materials Database"}, "ground_state": {"method": "r²SCAN+rVV10", "program": "our DFT code", "energy_above_hull_meV_per_atom": 82, "magnetic_order": "none"}, "notes_on_the_results": {"notes": ["Part of Ge 4p lies far down, among the s bands, which pull its lower mark down to −11.2 eV, and can pull its centre too, which comes out at −3.23 eV, so neither is given as a value.", "The highest energy at which Ba 5p holds most of the states is −11.66 eV, with no empty range between that and the next filled states.", "The remaining notes are on the crystal's structure and ground state.", "At its size, the gap in r²SCAN+rVV10 is typically 20 to 40% too narrow, by our tests, and can be under half the real one."]}, "run_times": {"this_property": ["Our DFT code, r²SCAN+rVV10 single point with density of states, 2 runs (8 atoms, 108 k-points, 780-point k-mesh for the density of states): 27 to 40 s each on 16 vCPUs (AMD EPYC).", "Of these, the runs added for the analysis of the shells (methods run: r²SCAN+rVV10) used 11 vCPU-minutes.", "Of these, the runs added for the analysis of the band edges (methods run: r²SCAN+rVV10) used 7.2 vCPU-minutes.", "A calculation may also rest on runs that weren't added for it."]}}